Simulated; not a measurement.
{"formula": "KNaReH9", "space_group": "Pnma", "property": "lattice thermal conductivity", "of": {"temperature_K": 600}, "method": {"name": "the phonons' Boltzmann equation with three-phonon, four-phonon and isotope scattering, and wave-like tunnelling between branches, on forces from r²SCAN", "program": "The DFT code, phono3py 4.13 and FourPhonon 1.3, with our own scripts for the force constants", "known_error": "In our tests near 300 K, some in PBEsol, crystals that were too anharmonic for this method or had imaginary modes came out at 0.3 to 4 times the measured value."}, "notes": ["The crystal is taken as perfectly ordered, and any mixing of its elements on one kind of site, as in a solid solution, would usually lower the conductivity, and greatly if their masses differ widely.", "Wavevectors q are in the reciprocal axes of the conventional cell.", "The values leave out spin–orbit coupling.", "The remaining notes are on the crystal's structure and ground state.", "The gap in r²SCAN is typically 20 to 30% too narrow, by our tests.", "With spin–orbit coupling a gap in r²SCAN is usually too narrow, so it needn't be nearer the real one than the gap without."], "caution": "Some of these results are doubtful; see the notes after them.", "values": {"conductivity_W_per_m_K": null}, "structure": {"cell": {"a": 9.122, "b": 5.386, "c": 10.078}, "sites": [["K", "4c", 0.0313, 0.25, 0.1734], ["Na", "4c", 0.1337, 0.25, 0.5748], ["Re", "4c", 0.2698, 0.25, 0.8826], ["H", "4c", 0.088, 0.25, 0.8667], ["H", "4c", 0.3383, 0.25, 0.0372], ["H", "4c", 0.3752, 0.25, 0.7484], ["H", "8d", 0.0973, 0.5299, 0.394], ["H", "8d", 0.1909, 0.0212, 0.9737], ["H", "8d", 0.2172, 0.0283, 0.7732]], "relaxed_in": "r²SCAN", "starting_structure": "a calculated one from the Materials Project"}, "ground_state": {"method": "r²SCAN", "program": "dft", "energy_above_hull_meV_per_atom": 0, "magnetic_order": "none"}, "notes_on_the_results": {"notes": ["The conductivity isn't settled, since the calculation gives its phonons a mean width of 16.9% of their frequencies, counting none as over 100%, which is too wide for the method, whose limit is 8%. That width may be the method's error, since the crystal has stiff bonds, with phonons up to 2093 cm⁻¹, and where such bonds swing, as in a molecular ion, this method can overstate four-phonon scattering. Without four-phonon scattering, whose calculated rates are unsure once they are so high, the mean width would be 5.5%. The fitted force constants give no imaginary phonon.", "The solution itself came to 1.47 W/(m K), as a mean over directions. That and the figures below may be far off, and count as no values. In our tests, crystals that were too anharmonic mostly came out at 0.4 to 0.9 times their measured conductivities, but CuI at 4 times. The force constants were fitted to the forces in 36 randomly displaced supercells, with Born charges found by perturbation theory with r²SCAN.", "By direction, the solution came to 1.47 W/(m K) along a, 1.50 along b and 1.42 along c.", "The heat capacity is 2.70 MJ/(m³ K). In displacements as large as classical thermal motion's, the cubic forces are 21% of the harmonic ones. The strongest bonds set that figure, which says little of a loosely held atom. Over all the modes, most of which carry little heat, the phonons' widths are on average 16.9% of their frequencies, and would be 5.5% without four-phonon scattering. Four-phonon collisions make 18% of the scattering of those that carry the heat.", "Half of the heat is carried by phonons below 37 cm⁻¹, and nine tenths below 70, in a spectrum that reaches 2093 and whose widest gap runs from 1064 to 1877. Half is carried by free paths of over 9.8 nm, in modes that hold 0.79% of the heat capacity. Half is carried by phonons that are faster than 1.8 km/s, and half by those that live longer than 5.5 ps. These medians follow whichever modes still carry the heat, so more scattering can raise them.", "By frequency, 8% of the heat is carried below 20 cm⁻¹, and from there, in steps of 10 cm⁻¹, the shares are 31, 20, 12, 12, 7 and 6%, with 4% above 80. By branch, counted from the lowest at each wavevector, the first 6 carry 28, 21, 20, 5, 5 and 3%, and the other 138 together 17%.", "These are the 8 modes with the largest shares of the heat on this mesh of 105 wavevectors, each with its number of equivalent wavevectors, its frequency, speed and lifetime, and their joint share: branch 3 at q = (1/5, 0, 0), ×2, 25 cm⁻¹, 3.3 km/s, 20 ps, 6.1%; branch 3 at q = (0, 1/7, 0), ×2, 29 cm⁻¹, 3.1 km/s, 13 ps, 4.7%; branch 1 at q = (1/5, 1/7, 0), ×4, 22 cm⁻¹, 1.9 km/s, 18 ps, 3.9%; branch 2 at q = (1/5, 1/7, 1/3), ×8, 31 cm⁻¹, 1.9 km/s, 7.1 ps, 3.4%; branch 3 at q = (1/5, 1/7, 0), ×4, 38 cm⁻¹, 3.1 km/s, 5.1 ps, 2.9%; branch 1 at q = (1/5, 0, 1/3), ×4, 23 cm⁻¹, 1.7 km/s, 12 ps, 2.8%; branch 1 at q = (0, 1/7, 1/3), ×4, 26 cm⁻¹, 1.8 km/s, 10 ps, 2.6%; branch 1 at q = (1/5, 0, 0), ×2, 15 cm⁻¹, 1.9 km/s, 23 ps, 2.5%. The modes nearest Γ also stand for the longer waves that the mesh misses, so their shares, and those of the lowest frequencies, depend on the mesh. The four-phonon rates are sampled at random, so the lifetime and share of a mode that is scattered mostly that way can be far off.", "It would be 14% higher without four-phonon scattering, the same with one isotope of each element, and the same by relaxation times. Tunnelling between modes gives 48% of it, or 0.70 W/(m K), which is left out of the shares of the heat above. Our own correction for the longest sound waves, which phono3py's mesh samples poorly, gives 9% of the conductivity. In grains of 100 nm, whose walls scatter every phonon, it is 1.35 W/(m K), or 92% as much. That includes 0.70 W/(m K) of tunnelling, which was calculated again with the walls' scattering added to the modes' widths. Of the heat in those grains, tunnelling aside, half is carried below 38 cm⁻¹ and nine tenths below 72, and the lowest three branches carry 65%. With tunnelling, the conductivity within such a grain is 1.33 W/(m K) along a, 1.39 along b and 1.34 along c. Tunnelling isn't calculated again for the mean values without four-phonon scattering and with one isotope of each element, but is held at 0.70 W/(m K).", "By the fitted force constants, the lowest optical mode at Γ is 48 cm⁻¹, moving the atoms mostly along c, with 81% of its kinetic energy on Re and 10% on K; and the lowest mode of the waves that double the cell, at q = (0, 0, 1/2), is 30 cm⁻¹, moving the atoms mostly along a, with 72% of its kinetic energy on Re and 16% on K. Under 40 cm⁻¹ the fit can be off by tens of cm⁻¹, and can hide a weak instability. A mode can be low because its atoms are heavy, so these shares needn't show which atom is held most loosely.", "At 600 K its phonons are strongly damped. Heat then also shifts their frequencies, which is left out, and can change the value by a third or more. The widths and the four-phonon share may be too high, and the conductivity too low, since the crystal has stiff bonds, with phonons up to 2093 cm⁻¹, and where such bonds swing, as in a molecular ion, this method can overstate four-phonon scattering. Hydrogen's zero-point motion is large, and its effect on the force constants is left out. In our test, r²SCAN gave LiH 1.5 times its measured conductivity, and NaH 3 times a pressed pellet's.", "A separate calculation of its harmonic spectrum, by frozen waves, found no imaginary mode at its own wavevectors."]}, "run_times": {"this_property": ["Drawing of randomly displaced supercells: 5 s on 4 vCPUs (AMD EPYC).", "r²SCAN single point, 40 runs: from 12 s (144 atoms, 6 k-points) to 50 s (240 atoms, 2×2×2 k-mesh) on 16 vCPUs (AMD EPYC), summing to 15 min.", "r²SCAN DFPT permittivity and Born charges with their ground state (48 atoms, 24 k-points, further k-points of its own for the field's response): 16 s on 16 vCPUs (AMD EPYC).", "phono3py and FourPhonon, phonon Boltzmann transport with three-phonon scattering and randomly sampled four-phonon processes, after a fit of force constants to given forces (48 atoms, 105 three-phonon q-points): 8.8 min on 16 vCPUs (AMD EPYC).", "Together these used 6.5 vCPU-hours."]}}